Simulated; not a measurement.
{"formula": "BaRh4Bi12", "space_group": "Im-3", "property": "relaxed structure and formation energy", "method": {"name": "r²SCAN+rVV10", "program": "dft"}, "notes": ["A learned potential took the relaxation's first steps, and DFT finished it. No distortion of lower symmetry was looked for, except any that an order of spins or orbitals brings, so the crystal may be unstable against one.", "The hull is built from a list of measured and predicted phases of these elements, in the same method. Most of those were relaxed by a learned potential and then loosely by DFT, which in a few left the potential's cell as it was.", "In our tests the cohesive energies of 22 transition metals missed by 0.4 eV per atom on average, and a compound carries its elements' errors in proportion.", "Without spin–orbit coupling, which lowers free atoms of Tl, Pb, Bi and Po, the cohesive energy is too high.", "The states at the Fermi level are averaged over about 0.1 eV.", "The formation energy is relative to bcc Ba, fcc Rh and rhombohedral Bi.", "Our list of phases has no other structure of this formula, so none was compared."], "values": {"formation_energy_eV_per_atom": -0.318, "energy_above_hull_meV_per_atom": 0, "cohesive_energy_eV_per_atom": 3.62, "band_gap_eV": 0.0, "states_at_fermi_level_per_eV_per_atom": 0.57, "unenhanced_sommerfeld_coefficient_mJ_per_K2_per_mol_of_atoms": 1.33, "density_g_per_cm3": 10.94, "volume_Å3_per_atom": 27.29, "magnetic_order": "none", "formation_energy_with_spin_orbit_eV_per_atom": -0.264, "band_gap_with_spin_orbit_eV": 0.0, "states_at_fermi_level_with_spin_orbit_per_eV_per_atom": 0.61, "dimensions_of_bonding": 3, "is_polar": false, "nearest_neighbours_Å": {"Rh–Bi": 2.73, "Ba–Bi": 3.66}, "neighbours": {"Ba": "12 Bi at 3.66 Å [distorted icosahedron]", "Rh": "6 Bi at 2.73 Å [octahedron, angles 84 to 96°]", "Bi": "2 Rh at 2.73 Å (126° apart), 2 Bi at 3.13 and 3.14 Å and 1 Ba at 3.66 Å"}, "lowest_mixture_of_other_formulas": [{"formula": "RhBi2", "space_group": "P2_1/c", "share_of_atoms": 0.706, "formation_energy_eV_per_atom": -0.232, "structure_is_from": "the Materials Project"}, {"formula": "BaBi2", "space_group": "P2_1/m", "share_of_atoms": 0.176, "formation_energy_eV_per_atom": -0.817, "structure_is_by_analogy": true}, {"formula": "Bi", "share_of_atoms": 0.118}], "energy_above_that_mixture_meV_per_atom": -9}, "structure": {"cell": {"a": 9.754}, "sites": [["Ba", "2a", 0, 0, 0], ["Rh", "8c", 0.25, 0.25, 0.25], ["Bi", "24g", 0, 0.1604, 0.339]], "relaxed_in": "r²SCAN+rVV10", "before_relaxation": {"source": "a calculated one from the Alexandria database", "space_group": "Im-3", "cell": {"a": 9.882}, "sites": [["Ba", "2a", 0, 0, 0], ["Rh", "8c", 0.25, 0.25, 0.25], ["Bi", "24g", 0, 0.161, 0.3388]]}}, "notes_on_the_results": {"notes": ["The values with spin–orbit coupling rest on a further run, with no atom moved. All the others leave it out. In our tests on four compounds of Pb, formation energies lay 0.12 eV per atom below measured enthalpies on average without the coupling, and 0.03 below with it. The coupling's change in the states at the Fermi level is only rough, above all near a band's edge, since its tetrahedra aren't corrected for the bands' curvature. The states vary steeply with energy near the Fermi level, so their average can be far from the density at that level itself.", "The relaxed crystal is itself among the listed phases, one from Alexandria.", "No lower state came from starting with parallel or opposed spins."], "on_the_method": {"known_error": "On compounds with a large volume per atom in our tests, it missed measured formation enthalpies by 0.06 eV per atom and volumes by 1.7% on average. Its competing phases and elements may have used any of our builds. Put on one zero, their energies agreed within 0.13 meV per atom in nine of ten, but about one magnetic run in fifty ended in another state."}}, "run_times": {"relaxation_and_ground_state": ["The learned potential PET-MAD, first guess at the structure, which DFT may not use (17 atoms): 12 s on 4 vCPUs (AMD EPYC).", "r²SCAN+rVV10 single point, 3 runs (17 atoms): from 14 s (5×5×5 k-mesh, light settings) to 19 s (3×3×3 k-mesh, spin-polarised) on 4 vCPUs (AMD EPYC), summing to 51 s.", "r²SCAN+rVV10 single point, 6 runs: from 7 s (17 atoms, 6×6×6 k-mesh) to 24 s (34 atoms, 54 k-points, spin-polarised, light settings) on 16 vCPUs (AMD EPYC), summing to 84 s.", "r²SCAN+rVV10 relaxation (17 atoms, 5×5×5 k-mesh, 5 steps): 11 s on 16 vCPUs (AMD EPYC).", "r²SCAN+rVV10 single point with band energies (17 atoms, 5×5×5 k-mesh, bands at 35 k-points): 16 s on 16 vCPUs (AMD EPYC).", "r²SCAN+rVV10 single point with density of states (17 atoms, 4×4×4 k-mesh, 8×8×8 k-mesh for the density of states): 17 s on 16 vCPUs (AMD EPYC).", "r²SCAN+rVV10+SOC single point with density of states (17 atoms, 4×4×4 k-mesh, 8×8×8 k-mesh for the density of states): 38 s on 16 vCPUs (AMD EPYC).", "Together these used 48 vCPU-minutes."]}}